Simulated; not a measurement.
{"material": "amorphous Y₀.₇Si₀.₃O₁.₆₅ on GaN", "family": "amorphous insulators on GaN and silicon carbide", "design": {"channel": "GaN", "host": "Y", "guest": "Si", "share": 0.3, "nitrogen": 0}, "what": "one periodic stack of amorphous Y₀.₇Si₀.₃O₁.₆₅ and GaN(0001), with two interfaces", "formula": "Ga120Y28H18N120O75Si12", "method": "Quenched from the melt with the learned potential PET-MAD, and partly relaxed in r²SCAN with the channel's inner planes held. The barriers use this stack's line-up, HSE06 edges for the channel, and dielectric-dependent PBE0 edges for the vibrating glass. The channel is two mirrored halves, whose backs are capped with hydrogen and face each other across a gap.", "check_against_measurements": {"summary": "Barriers for holes were compared with 18 photoemission values from three groups, mostly of simple oxides on GaN. A change of insulator within one group's values was 0.63 eV off, against 1.03 eV for predicting no change, but among the metal oxides alone it was hardly better than predicting no change. Barriers for electrons failed the same check (1.6 eV off, no better than no change), and oxynitrides, the interface's own dipole and the other properties are unchecked.", "properties": {"barrier for holes": {"bar": "missed, with an error in a change of 0.63 eV, where 0.5 was allowed and predicting no change gives 1.03", "least_change_taken_as_resolved": "0.65 eV"}}, "failed": {"barrier for electrons": "an error in a change of 1.63 eV, against a bar of 0.50 and 1.60 for predicting no change"}}, "known_limit": "Against 12 measured cases on GaN and SiC, ten of this method's conduction edges were within about 0.8 eV, as often high as low. MgO's was about 3 eV too low, and that of an oxide of Al and Ti 1.5 eV too high. So a change in the barrier for electrons between insulators was no better than predicting none.", "caveats": ["By our own rule, a cell is partly crystallised if its cations' strongest Bragg peak is over half a perfect crystal's. Glassy ones have 0.15 to 0.4 of it, and some lie between.", "The hybrid's gaps of these glasses can miss those of real films by about 2 eV either way. Silica's is 9.9 eV against a measured 8.9 (Afanas'ev and Stesmans, 2000), and MgO's barriers on GaN are 2.3 eV for holes and 0.1 for electrons, against a measured 1.2 and 2.8 (Supardan and colleagues, 2019)."], "quench_ps": 13.8, "partly_crystallised": false, "strongest_bragg_peak_of_the_cations": 0.192, "barriers_ev": {"electrons": 2.203, "holes": 1.194}, "r2scan_gap_at_one_k_point_ev": 2.147, "largest_force_left_ev_angstrom": 0.025, "structure_from_learned_potential": {"lattice_angstrom": [[9.567, 5.524, 0.0], [-9.567, 5.524, 0.0], [0.0, 0.0, 45.966]], "sites_fractional": [["Ga", 0.9957, 0.4993, 0.6057], ["Ga", 0.1689, 0.8368, 0.6107], ["Ga", 0.0026, 0.0059, 0.6127], ["Ga", 0.1657, 0.3422, 0.6127], ["Ga", 0.3356, 0.6681, 0.6066], ["Ga", 0.3336, 0.1671, 0.6127], ["Ga", 0.4957, 0.4997, 0.6117], ["Ga", 0.6631, 0.8328, 0.6128], ["Ga", 0.5005, 1.0, 0.6084], ["Ga", 0.6671, 0.335, 0.6101], ["Ga", 0.8303, 0.6685, 0.6107], ["Ga", 0.8337, 0.1677, 0.6094], ["N", 0.1658, 0.6686, 0.596], ["N", 0.3344, 0.0032, 0.5964], ["N", 0.1692, 0.1733, 0.5983], ["N", 0.3328, 0.4999, 0.5956], ["N", 0.5027, 0.8359, 0.5948], ["N", 0.4998, 0.3329, 0.5975], ["N", 0.6626, 0.6678, 0.5974], ["N", 0.8312, 0.9986, 0.598], ["N", 0.6666, 0.1686, 0.5964], ["N", 0.8288, 0.5023, 0.5952], ["N", 0.0002, 0.8363, 0.5974], ["N", 0.9994, 0.3322, 0.595], ["Ga", 0.1669, 0.6679, 0.5533], ["Ga", 0.3333, 0.0009, 0.554], ["Ga", 0.1672, 0.1678, 0.5553], ["Ga", 0.3331, 0.4987, 0.5537], ["Ga", 0.5016, 0.834, 0.5532], ["Ga", 0.4996, 0.333, 0.5546], ["Ga", 0.6656, 0.6669, 0.5547], ["Ga", 0.833, 0.999, 0.5548], ["Ga", 0.6669, 0.1673, 0.5537], ["Ga", 0.8317, 0.5005, 0.5532], ["Ga", 0.9999, 0.8339, 0.5547], ["Ga", 0.0008, 0.3323, 0.5533], ["N", 0.0, 0.5, 0.54], ["N", 0.1667, 0.8333, 0.54], ["N", 0.0, 0.0, 0.54], ["N", 0.1667, 0.3333, 0.54], ["N", 0.3333, 0.6667, 0.54], ["N", 0.3333, 0.1667, 0.54], ["N", 0.5, 0.5, 0.54], ["N", 0.6667, 0.8333, 0.54], ["N", 0.5, 0.0, 0.54], ["N", 0.6667, 0.3333, 0.54], ["N", 0.8333, 0.6667, 0.54], ["N", 0.8333, 0.1667, 0.54], ["Ga", 0.0, 0.5, 0.4974], ["Ga", 0.1667, 0.8333, 0.4974], ["Ga", 0.0, 0.0, 0.4974], ["Ga", 0.1667, 0.3333, 0.4974], ["Ga", 0.3333, 0.6667, 0.4974], ["Ga", 0.3333, 0.1667, 0.4974], ["Ga", 0.5, 0.5, 0.4974], ["Ga", 0.6667, 0.8333, 0.4974], ["Ga", 0.5, 0.0, 0.4974], ["Ga", 0.6667, 0.3333, 0.4974], ["Ga", 0.8333, 0.6667, 0.4974], ["Ga", 0.8333, 0.1667, 0.4974], ["N", 0.1667, 0.6667, 0.4835], ["N", 0.3333, 1.0, 0.4835], ["N", 0.1667, 0.1667, 0.4835], ["N", 0.3333, 0.5, 0.4835], ["N", 0.5, 0.8333, 0.4835], ["N", 0.5, 0.3333, 0.4835], ["N", 0.6667, 0.6667, 0.4835], ["N", 0.8333, 1.0, 0.4835], ["N", 0.6667, 0.1667, 0.4835], ["N", 0.8333, 0.5, 0.4835], ["N", 0.0, 0.8333, 0.4835], ["N", 1.0, 0.3333, 0.4835], ["Ga", 0.1667, 0.6667, 0.4409], ["Ga", 0.3333, 1.0, 0.4409], ["Ga", 0.1667, 0.1667, 0.4409], ["Ga", 0.3333, 0.5, 0.4409], ["Ga", 0.5, 0.8333, 0.4409], ["Ga", 0.5, 0.3333, 0.4409], ["Ga", 0.6667, 0.6667, 0.4409], ["Ga", 0.8333, 1.0, 0.4409], ["Ga", 0.6667, 0.1667, 0.4409], ["Ga", 0.8333, 0.5, 0.4409], ["Ga", 0.0, 0.8333, 0.4409], ["Ga", 1.0, 0.3333, 0.4409], ["N", 0.0, 0.5, 0.427], ["N", 0.1667, 0.8333, 0.427], ["N", 0.0, 0.0, 0.427], ["N", 0.1667, 0.3333, 0.427], ["N", 0.3333, 0.6667, 0.427], ["N", 0.3333, 0.1667, 0.427], ["N", 0.5, 0.5, 0.427], ["N", 0.6667, 0.8333, 0.427], ["N", 0.5, 0.0, 0.427], ["N", 0.6667, 0.3333, 0.427], ["N", 0.8333, 0.6667, 0.427], ["N", 0.8333, 0.1667, 0.427], ["Ga", 0.0, 0.5, 0.3844], ["Ga", 0.1667, 0.8333, 0.3844], ["Ga", 0.0, 0.0, 0.3844], ["Ga", 0.1667, 0.3333, 0.3844], ["Ga", 0.3333, 0.6667, 0.3844], ["Ga", 0.3333, 0.1667, 0.3844], ["Ga", 0.5, 0.5, 0.3844], ["Ga", 0.6667, 0.8333, 0.3844], ["Ga", 0.5, 0.0, 0.3844], ["Ga", 0.6667, 0.3333, 0.3844], ["Ga", 0.8333, 0.6667, 0.3844], ["Ga", 0.8333, 0.1667, 0.3844], ["N", 0.1667, 0.6667, 0.3705], ["N", 0.3333, 1.0, 0.3705], ["N", 0.1667, 0.1667, 0.3705], ["N", 0.3333, 0.5, 0.3705], ["N", 0.5, 0.8333, 0.3705], ["N", 0.5, 0.3333, 0.3705], ["N", 0.6667, 0.6667, 0.3705], ["N", 0.8333, 1.0, 0.3705], ["N", 0.6667, 0.1667, 0.3705], ["N", 0.8333, 0.5, 0.3705], ["N", 0.0, 0.8333, 0.3705], ["N", 1.0, 0.3333, 0.3705], ["H", 0.3333, 1.0, 0.3483], ["H", 0.1667, 0.1667, 0.3483], ["H", 0.3333, 0.5, 0.3483], ["H", 0.5, 0.8333, 0.3483], ["H", 0.6667, 0.6667, 0.3483], ["H", 0.6667, 0.1667, 0.3483], ["H", 0.8333, 0.5, 0.3483], ["H", 0.0, 0.8333, 0.3483], ["H", 1.0, 0.3333, 0.3483], ["Ga", 0.0009, 0.5027, 0.0026], ["Ga", 0.1693, 0.8351, 0.0013], ["Ga", 0.0004, 0.001, 0.0015], ["Ga", 0.1682, 0.3339, 0.0039], ["Ga", 0.334, 0.6663, 0.0038], ["Ga", 0.3331, 0.1625, 0.998], ["Ga", 0.4968, 0.4986, 0.9996], ["Ga", 0.6671, 0.8346, 0.9996], ["Ga", 0.498, 0.9987, 0.0012], ["Ga", 0.6671, 0.3371, 0.9958], ["Ga", 0.8315, 0.6681, 0.9986], ["Ga", 0.8373, 0.1696, 0.001], ["N", 0.1676, 0.6688, 0.0159], ["N", 0.3329, 0.0006, 0.0148], ["N", 0.1693, 0.1649, 0.0148], ["N", 0.3329, 0.4999, 0.0158], ["N", 0.5017, 0.8334, 0.0148], ["N", 0.5001, 0.3315, 0.0122], ["N", 0.6649, 0.6664, 0.0134], ["N", 0.8325, 0.0007, 0.0144], ["N", 0.6696, 0.1714, 0.0122], ["N", 0.8311, 0.5006, 0.013], ["N", 0.0005, 0.8336, 0.0134], ["N", 1.0, 0.3354, 0.0151], ["Ga", 0.1668, 0.6673, 0.0576], ["Ga", 0.3332, 0.0006, 0.0567], ["Ga", 0.1678, 0.1657, 0.0568], ["Ga", 0.334, 0.5, 0.0576], ["Ga", 0.5011, 0.8339, 0.057], ["Ga", 0.5003, 0.3327, 0.0553], ["Ga", 0.6664, 0.6666, 0.0559], ["Ga", 0.8329, 0.9998, 0.0567], ["Ga", 0.6674, 0.1685, 0.0556], ["Ga", 0.8317, 0.4996, 0.0558], ["Ga", 0.9998, 0.8329, 0.0563], ["Ga", 0.9997, 0.3334, 0.0573], ["N", 0.0, 0.5, 0.0704], ["N", 0.1667, 0.8333, 0.0704], ["N", 0.0, 0.0, 0.0704], ["N", 0.1667, 0.3333, 0.0704], ["N", 0.3333, 0.6667, 0.0704], ["N", 0.3333, 0.1667, 0.0704], ["N", 0.5, 0.5, 0.0704], ["N", 0.6667, 0.8333, 0.0704], ["N", 0.5, 0.0, 0.0704], ["N", 0.6667, 0.3333, 0.0704], ["N", 0.8333, 0.6667, 0.0704], ["N", 0.8333, 0.1667, 0.0704], ["Ga", 0.0, 0.5, 0.113], ["Ga", 0.1667, 0.8333, 0.113], ["Ga", 0.0, 0.0, 0.113], ["Ga", 0.1667, 0.3333, 0.113], ["Ga", 0.3333, 0.6667, 0.113], ["Ga", 0.3333, 0.1667, 0.113], ["Ga", 0.5, 0.5, 0.113], ["Ga", 0.6667, 0.8333, 0.113], ["Ga", 0.5, 0.0, 0.113], ["Ga", 0.6667, 0.3333, 0.113], ["Ga", 0.8333, 0.6667, 0.113], ["Ga", 0.8333, 0.1667, 0.113], ["N", 0.1667, 0.6667, 0.1269], ["N", 0.3333, 1.0, 0.1269], ["N", 0.1667, 0.1667, 0.1269], ["N", 0.3333, 0.5, 0.1269], ["N", 0.5, 0.8333, 0.1269], ["N", 0.5, 0.3333, 0.1269], ["N", 0.6667, 0.6667, 0.1269], ["N", 0.8333, 1.0, 0.1269], ["N", 0.6667, 0.1667, 0.1269], ["N", 0.8333, 0.5, 0.1269], ["N", 0.0, 0.8333, 0.1269], ["N", 1.0, 0.3333, 0.1269], ["Ga", 0.1667, 0.6667, 0.1695], ["Ga", 0.3333, 1.0, 0.1695], ["Ga", 0.1667, 0.1667, 0.1695], ["Ga", 0.3333, 0.5, 0.1695], ["Ga", 0.5, 0.8333, 0.1695], ["Ga", 0.5, 0.3333, 0.1695], ["Ga", 0.6667, 0.6667, 0.1695], ["Ga", 0.8333, 1.0, 0.1695], ["Ga", 0.6667, 0.1667, 0.1695], ["Ga", 0.8333, 0.5, 0.1695], ["Ga", 0.0, 0.8333, 0.1695], ["Ga", 1.0, 0.3333, 0.1695], ["N", 0.0, 0.5, 0.1834], ["N", 0.1667, 0.8333, 0.1834], ["N", 0.0, 0.0, 0.1834], ["N", 0.1667, 0.3333, 0.1834], ["N", 0.3333, 0.6667, 0.1834], ["N", 0.3333, 0.1667, 0.1834], ["N", 0.5, 0.5, 0.1834], ["N", 0.6667, 0.8333, 0.1834], ["N", 0.5, 0.0, 0.1834], ["N", 0.6667, 0.3333, 0.1834], ["N", 0.8333, 0.6667, 0.1834], ["N", 0.8333, 0.1667, 0.1834], ["Ga", 0.0, 0.5, 0.226], ["Ga", 0.1667, 0.8333, 0.226], ["Ga", 0.0, 0.0, 0.226], ["Ga", 0.1667, 0.3333, 0.226], ["Ga", 0.3333, 0.6667, 0.226], ["Ga", 0.3333, 0.1667, 0.226], ["Ga", 0.5, 0.5, 0.226], ["Ga", 0.6667, 0.8333, 0.226], ["Ga", 0.5, 0.0, 0.226], ["Ga", 0.6667, 0.3333, 0.226], ["Ga", 0.8333, 0.6667, 0.226], ["Ga", 0.8333, 0.1667, 0.226], ["N", 0.1667, 0.6667, 0.2399], ["N", 0.3333, 1.0, 0.2399], ["N", 0.1667, 0.1667, 0.2399], ["N", 0.3333, 0.5, 0.2399], ["N", 0.5, 0.8333, 0.2399], ["N", 0.5, 0.3333, 0.2399], ["N", 0.6667, 0.6667, 0.2399], ["N", 0.8333, 1.0, 0.2399], ["N", 0.6667, 0.1667, 0.2399], ["N", 0.8333, 0.5, 0.2399], ["N", 0.0, 0.8333, 0.2399], ["N", 1.0, 0.3333, 0.2399], ["H", 0.3333, 1.0, 0.2621], ["H", 0.1667, 0.1667, 0.2621], ["H", 0.3333, 0.5, 0.2621], ["H", 0.5, 0.8333, 0.2621], ["H", 0.6667, 0.6667, 0.2621], ["H", 0.6667, 0.1667, 0.2621], ["H", 0.8333, 0.5, 0.2621], ["H", 0.0, 0.8333, 0.2621], ["H", 1.0, 0.3333, 0.2621], ["O", 0.5774, 0.1643, 0.9164], ["O", 0.0708, 0.1863, 0.9164], ["O", 0.7743, 0.9795, 0.7606], ["Y", 0.1407, 0.3429, 0.7481], ["Si", 0.797, 0.3179, 0.7701], ["Y", 0.3141, 0.3112, 0.9328], ["O", 0.0344, 0.6618, 0.6927], ["O", 0.7022, 0.321, 0.7439], ["Y", 0.6511, 0.4954, 0.6767], ["O", 0.4004, 0.8107, 0.6932], ["O", 0.2112, 0.2287, 0.7873], ["O", 0.1568, 0.661, 0.9162], ["Si", 0.7076, 0.7148, 0.8093], ["Si", 0.4096, 0.1371, 0.8557], ["O", 0.9031, 0.4587, 0.8379], ["O", 0.1667, 0.5246, 0.7207], ["O", 0.9714, 0.4746, 0.6452], ["Y", 0.9384, 0.5294, 0.7269], ["O", 0.7001, 0.2097, 0.7963], ["O", 0.9494, 0.7681, 0.9024], ["O", 0.9273, 0.2942, 0.7631], ["O", 0.3414, 0.4872, 0.9049], ["O", 0.8146, 0.6639, 0.6506], ["O", 0.6009, 0.7705, 0.8165], ["Y", 0.0896, 0.6534, 0.8], ["O", 0.0118, 0.877, 0.7601], ["O", 0.6443, 0.7033, 0.8984], ["Si", 0.0126, 0.172, 0.9489], ["Si", 0.0094, 0.3995, 0.8409], ["Si", 0.154, 0.8863, 0.7474], ["O", 0.8861, 0.8956, 0.7045], ["O", 0.3409, 0.1594, 0.6535], ["O", 0.2016, 0.9455, 0.7148], ["Y", 0.933, 0.7911, 0.8566], ["O", 0.3124, 0.6594, 0.9628], ["O", 0.8709, 0.1758, 0.9592], ["Y", 0.9553, 0.137, 0.8721], ["Y", 0.6952, 0.3998, 0.8224], ["Si", 0.8433, 0.3378, 0.6614], ["O", 0.8684, 0.4834, 0.7817], ["O", 0.6911, 0.3692, 0.9554], ["O", 0.9882, 0.0206, 0.9611], ["Y", 0.3775, 0.6081, 0.8109], ["Y", 0.5804, 0.4291, 0.7485], ["Si", 0.4825, 0.8251, 0.6621], ["O", 0.0227, 0.0092, 0.8514], ["O", 0.3259, 0.7659, 0.794], ["O", 0.1137, 0.2249, 0.7094], ["O", 0.8371, 0.6877, 0.9591], ["O", 0.7916, 0.9927, 0.9038], ["O", 0.4808, 0.4729, 0.6512], ["O", 0.3524, 0.6857, 0.6466], ["Y", 0.8387, 0.8449, 0.9286], ["Y", 0.2901, 0.3034, 0.6771], ["O", 0.5788, 0.7741, 0.7336], ["O", 0.5151, 0.3724, 0.9126], ["Y", 0.4422, 0.9983, 0.7936], ["O", 0.6278, 0.8314, 0.6533], ["O", 0.8599, 0.8552, 0.8086], ["O", 0.5202, 0.957, 0.7534], ["O", 0.1315, 0.7269, 0.7521], ["Y", 0.664, 0.0366, 0.9341], ["Y", 0.3546, 0.9991, 0.9275], ["O", 0.0363, 0.3751, 0.8749], ["Y", 0.9898, 0.8222, 0.676], ["Y", 0.2314, 0.5732, 0.8816], ["Y", 0.3466, 0.9922, 0.6783], ["Si", 0.6322, 0.3293, 0.9208], ["O", 0.7675, 0.4282, 0.9013], ["O", 0.8353, 0.1938, 0.6498], ["O", 0.4914, 0.9928, 0.9624], ["O", 0.9837, 0.2593, 0.8249], ["Y", 0.0968, 0.9935, 0.8039], ["Y", 0.9096, 0.5863, 0.9282], ["O", 0.6701, 0.6196, 0.7803], ["O", 0.7082, 0.036, 0.7082], ["O", 0.1723, 0.3796, 0.652], ["O", 0.6661, 0.8435, 0.9591], ["Y", 0.7942, 0.7915, 0.7432], ["O", 0.4942, 0.3152, 0.7918], ["O", 0.5344, 0.3048, 0.8557], ["O", 0.2625, 0.9855, 0.7732], ["O", 0.4659, 0.0406, 0.8413], ["O", 0.3253, 0.5267, 0.7666], ["O", 0.1603, 0.5383, 0.8314], ["O", 0.4235, 0.6526, 0.859], ["O", 0.7123, 0.6154, 0.8373], ["Y", 0.6008, 0.8591, 0.8701], ["O", 0.8873, 0.3614, 0.6947], ["O", 0.1823, 0.8495, 0.6506], ["O", 0.1881, 0.8168, 0.9607], ["O", 0.4948, 0.9712, 0.6488], ["O", 0.382, 0.4172, 0.8289], ["Si", 0.1808, 0.6702, 0.9509], ["O", 0.4685, 0.3768, 0.7085], ["Y", 0.1575, 0.573, 0.6747], ["Y", 0.8104, 0.0808, 0.8032], ["Si", 0.349, 0.2852, 0.808], ["O", 0.0039, 0.014, 0.6523], ["O", 0.0844, 0.8037, 0.8261], ["Y", 0.4884, 0.6709, 0.934], ["O", 0.6985, 0.3402, 0.6522], ["O", 0.3261, 0.0834, 0.8861], ["O", 0.7602, 0.5866, 0.7213], ["O", 0.3048, 0.144, 0.829], ["O", 0.1471, 0.304, 0.9644], ["O", 0.0325, 0.5401, 0.9629], ["O", 0.4814, 0.856, 0.9097], ["Si", 0.6465, 0.9459, 0.7369], ["Y", 0.3515, 0.7114, 0.7418], ["O", 0.3239, 0.1421, 0.9578], ["Y", 0.5136, 0.5015, 0.8725], ["Y", 0.9055, 0.0862, 0.6868], ["O", 0.7564, 0.0355, 0.847], ["O", 0.4557, 0.4934, 0.9613]]}, "structure_after_r2scan": {"lattice_angstrom": [[9.567, 5.524, 0.0], [-9.567, 5.524, 0.0], [0.0, 0.0, 45.966]], "sites_fractional": [["Ga", 0.9966, 0.4979, 0.6056], ["Ga", 0.169, 0.836, 0.6107], ["Ga", 0.0025, 0.0037, 0.6127], ["Ga", 0.166, 0.3394, 0.6124], ["Ga", 0.3348, 0.6661, 0.6066], ["Ga", 0.3348, 0.1656, 0.6125], ["Ga", 0.4966, 0.4983, 0.6116], ["Ga", 0.6625, 0.8307, 0.6124], ["Ga", 0.5005, 0.9979, 0.6084], ["Ga", 0.6681, 0.3335, 0.6102], ["Ga", 0.8311, 0.6674, 0.6106], ["Ga", 0.8342, 0.1659, 0.6092], ["N", 0.1659, 0.6676, 0.5959], ["N", 0.3352, 0.0019, 0.5963], ["N", 0.1698, 0.1713, 0.5982], ["N", 0.3333, 0.4986, 0.5957], ["N", 0.5021, 0.8339, 0.5947], ["N", 0.5011, 0.3319, 0.5974], ["N", 0.6632, 0.6665, 0.5972], ["N", 0.8311, 0.9969, 0.5978], ["N", 0.6668, 0.167, 0.5964], ["N", 0.8295, 0.5009, 0.5953], ["N", 0.0005, 0.8351, 0.5973], ["N", 0.9999, 0.3307, 0.5949], ["Ga", 0.1669, 0.6679, 0.5534], ["Ga", 0.3334, 0.0009, 0.554], ["Ga", 0.1673, 0.1676, 0.5553], ["Ga", 0.3332, 0.4986, 0.5538], ["Ga", 0.5014, 0.8338, 0.5531], ["Ga", 0.4998, 0.3329, 0.5547], ["Ga", 0.6657, 0.6667, 0.5547], ["Ga", 0.833, 0.9987, 0.5548], ["Ga", 0.6668, 0.1671, 0.5538], ["Ga", 0.8317, 0.5004, 0.5533], ["Ga", 0.9999, 0.8339, 0.5547], ["Ga", 0.0009, 0.3321, 0.5532], ["N", 0.0, 0.5, 0.54], ["N", 0.1667, 0.8333, 0.54], ["N", 0.0, 0.0, 0.54], ["N", 0.1667, 0.3333, 0.54], ["N", 0.3333, 0.6667, 0.54], ["N", 0.3333, 0.1667, 0.54], ["N", 0.5, 0.5, 0.54], ["N", 0.6667, 0.8333, 0.54], ["N", 0.5, 0.0, 0.54], ["N", 0.6667, 0.3333, 0.54], ["N", 0.8333, 0.6667, 0.54], ["N", 0.8333, 0.1667, 0.54], ["Ga", 0.0, 0.5, 0.4974], ["Ga", 0.1667, 0.8333, 0.4974], ["Ga", 0.0, 0.0, 0.4974], ["Ga", 0.1667, 0.3333, 0.4974], ["Ga", 0.3333, 0.6667, 0.4974], ["Ga", 0.3333, 0.1667, 0.4974], ["Ga", 0.5, 0.5, 0.4974], ["Ga", 0.6667, 0.8333, 0.4974], ["Ga", 0.5, 0.0, 0.4974], ["Ga", 0.6667, 0.3333, 0.4974], ["Ga", 0.8333, 0.6667, 0.4974], ["Ga", 0.8333, 0.1667, 0.4974], ["N", 0.1667, 0.6667, 0.4835], ["N", 0.3333, 1.0, 0.4835], ["N", 0.1667, 0.1667, 0.4835], ["N", 0.3333, 0.5, 0.4835], ["N", 0.5, 0.8333, 0.4835], ["N", 0.5, 0.3333, 0.4835], ["N", 0.6667, 0.6667, 0.4835], ["N", 0.8333, 1.0, 0.4835], ["N", 0.6667, 0.1667, 0.4835], ["N", 0.8333, 0.5, 0.4835], ["N", 0.0, 0.8333, 0.4835], ["N", 1.0, 0.3333, 0.4835], ["Ga", 0.1667, 0.6667, 0.4409], ["Ga", 0.3333, 1.0, 0.4409], ["Ga", 0.1667, 0.1667, 0.4409], ["Ga", 0.3333, 0.5, 0.4409], ["Ga", 0.5, 0.8333, 0.4409], ["Ga", 0.5, 0.3333, 0.4409], ["Ga", 0.6667, 0.6667, 0.4409], ["Ga", 0.8333, 1.0, 0.4409], ["Ga", 0.6667, 0.1667, 0.4409], ["Ga", 0.8333, 0.5, 0.4409], ["Ga", 0.0, 0.8333, 0.4409], ["Ga", 1.0, 0.3333, 0.4409], ["N", 0.0, 0.5, 0.427], ["N", 0.1667, 0.8333, 0.427], ["N", 0.0, 0.0, 0.427], ["N", 0.1667, 0.3333, 0.427], ["N", 0.3333, 0.6667, 0.427], ["N", 0.3333, 0.1667, 0.427], ["N", 0.5, 0.5, 0.427], ["N", 0.6667, 0.8333, 0.427], ["N", 0.5, 0.0, 0.427], ["N", 0.6667, 0.3333, 0.427], ["N", 0.8333, 0.6667, 0.427], ["N", 0.8333, 0.1667, 0.427], ["Ga", 0.0, 0.5, 0.3844], ["Ga", 0.1667, 0.8333, 0.3844], ["Ga", 0.0, 0.0, 0.3844], ["Ga", 0.1667, 0.3333, 0.3844], ["Ga", 0.3333, 0.6667, 0.3844], ["Ga", 0.3333, 0.1667, 0.3844], ["Ga", 0.5, 0.5, 0.3844], ["Ga", 0.6667, 0.8333, 0.3844], ["Ga", 0.5, 0.0, 0.3844], ["Ga", 0.6667, 0.3333, 0.3844], ["Ga", 0.8333, 0.6667, 0.3844], ["Ga", 0.8333, 0.1667, 0.3844], ["N", 0.1667, 0.6667, 0.3705], ["N", 0.3333, 1.0, 0.3705], ["N", 0.1667, 0.1667, 0.3705], ["N", 0.3333, 0.5, 0.3705], ["N", 0.5, 0.8333, 0.3705], ["N", 0.5, 0.3333, 0.3705], ["N", 0.6667, 0.6667, 0.3705], ["N", 0.8333, 1.0, 0.3705], ["N", 0.6667, 0.1667, 0.3705], ["N", 0.8333, 0.5, 0.3705], ["N", 0.0, 0.8333, 0.3705], ["N", 1.0, 0.3333, 0.3705], ["H", 0.3333, 1.0, 0.3483], ["H", 0.1667, 0.1667, 0.3483], ["H", 0.3333, 0.5, 0.3483], ["H", 0.5, 0.8333, 0.3483], ["H", 0.6667, 0.6667, 0.3483], ["H", 0.6667, 0.1667, 0.3483], ["H", 0.8333, 0.5, 0.3483], ["H", 0.0, 0.8333, 0.3483], ["H", 1.0, 0.3333, 0.3483], ["Ga", 0.0008, 0.502, 0.0024], ["Ga", 0.1696, 0.8346, 0.0011], ["Ga", 0.0007, 0.0004, 0.0013], ["Ga", 0.1679, 0.3332, 0.0036], ["Ga", 0.3341, 0.6658, 0.0035], ["Ga", 0.333, 0.1617, 0.9979], ["Ga", 0.497, 0.4977, 0.9994], ["Ga", 0.6675, 0.8337, 0.9993], ["Ga", 0.4984, 0.998, 0.0008], ["Ga", 0.6671, 0.3365, 0.9956], ["Ga", 0.832, 0.6674, 0.9981], ["Ga", 0.8372, 0.1689, 0.0005], ["N", 0.1678, 0.6683, 0.0158], ["N", 0.3334, 0.9999, 0.0146], ["N", 0.1693, 0.1646, 0.0146], ["N", 0.3328, 0.4993, 0.0156], ["N", 0.5021, 0.8327, 0.0147], ["N", 0.5004, 0.3308, 0.0121], ["N", 0.6656, 0.6658, 0.0132], ["N", 0.8329, 0.0005, 0.0143], ["N", 0.6699, 0.1709, 0.012], ["N", 0.8314, 0.5001, 0.0128], ["N", 0.0009, 0.8333, 0.0132], ["N", 0.9997, 0.3348, 0.0149], ["Ga", 0.1669, 0.6673, 0.0575], ["Ga", 0.3333, 0.0006, 0.0566], ["Ga", 0.1678, 0.1657, 0.0567], ["Ga", 0.334, 0.5, 0.0574], ["Ga", 0.5011, 0.8338, 0.0568], ["Ga", 0.5002, 0.3325, 0.0552], ["Ga", 0.6665, 0.6666, 0.0558], ["Ga", 0.8328, 0.9998, 0.0566], ["Ga", 0.6674, 0.1685, 0.0555], ["Ga", 0.8316, 0.4997, 0.0557], ["Ga", 0.9998, 0.8329, 0.0562], ["Ga", 0.9995, 0.3334, 0.0572], ["N", 0.0, 0.5, 0.0704], ["N", 0.1667, 0.8333, 0.0704], ["N", 0.0, 0.0, 0.0704], ["N", 0.1667, 0.3333, 0.0704], ["N", 0.3333, 0.6667, 0.0704], ["N", 0.3333, 0.1667, 0.0704], ["N", 0.5, 0.5, 0.0704], ["N", 0.6667, 0.8333, 0.0704], ["N", 0.5, 0.0, 0.0704], ["N", 0.6667, 0.3333, 0.0704], ["N", 0.8333, 0.6667, 0.0704], ["N", 0.8333, 0.1667, 0.0704], ["Ga", 0.0, 0.5, 0.113], ["Ga", 0.1667, 0.8333, 0.113], ["Ga", 0.0, 0.0, 0.113], ["Ga", 0.1667, 0.3333, 0.113], ["Ga", 0.3333, 0.6667, 0.113], ["Ga", 0.3333, 0.1667, 0.113], ["Ga", 0.5, 0.5, 0.113], ["Ga", 0.6667, 0.8333, 0.113], ["Ga", 0.5, 0.0, 0.113], ["Ga", 0.6667, 0.3333, 0.113], ["Ga", 0.8333, 0.6667, 0.113], ["Ga", 0.8333, 0.1667, 0.113], ["N", 0.1667, 0.6667, 0.1269], ["N", 0.3333, 1.0, 0.1269], ["N", 0.1667, 0.1667, 0.1269], ["N", 0.3333, 0.5, 0.1269], ["N", 0.5, 0.8333, 0.1269], ["N", 0.5, 0.3333, 0.1269], ["N", 0.6667, 0.6667, 0.1269], ["N", 0.8333, 1.0, 0.1269], ["N", 0.6667, 0.1667, 0.1269], ["N", 0.8333, 0.5, 0.1269], ["N", 0.0, 0.8333, 0.1269], ["N", 1.0, 0.3333, 0.1269], ["Ga", 0.1667, 0.6667, 0.1695], ["Ga", 0.3333, 1.0, 0.1695], ["Ga", 0.1667, 0.1667, 0.1695], ["Ga", 0.3333, 0.5, 0.1695], ["Ga", 0.5, 0.8333, 0.1695], ["Ga", 0.5, 0.3333, 0.1695], ["Ga", 0.6667, 0.6667, 0.1695], ["Ga", 0.8333, 1.0, 0.1695], ["Ga", 0.6667, 0.1667, 0.1695], ["Ga", 0.8333, 0.5, 0.1695], ["Ga", 0.0, 0.8333, 0.1695], ["Ga", 1.0, 0.3333, 0.1695], ["N", 0.0, 0.5, 0.1834], ["N", 0.1667, 0.8333, 0.1834], ["N", 0.0, 0.0, 0.1834], ["N", 0.1667, 0.3333, 0.1834], ["N", 0.3333, 0.6667, 0.1834], ["N", 0.3333, 0.1667, 0.1834], ["N", 0.5, 0.5, 0.1834], ["N", 0.6667, 0.8333, 0.1834], ["N", 0.5, 0.0, 0.1834], ["N", 0.6667, 0.3333, 0.1834], ["N", 0.8333, 0.6667, 0.1834], ["N", 0.8333, 0.1667, 0.1834], ["Ga", 0.0, 0.5, 0.226], ["Ga", 0.1667, 0.8333, 0.226], ["Ga", 0.0, 0.0, 0.226], ["Ga", 0.1667, 0.3333, 0.226], ["Ga", 0.3333, 0.6667, 0.226], ["Ga", 0.3333, 0.1667, 0.226], ["Ga", 0.5, 0.5, 0.226], ["Ga", 0.6667, 0.8333, 0.226], ["Ga", 0.5, 0.0, 0.226], ["Ga", 0.6667, 0.3333, 0.226], ["Ga", 0.8333, 0.6667, 0.226], ["Ga", 0.8333, 0.1667, 0.226], ["N", 0.1667, 0.6667, 0.2399], ["N", 0.3333, 1.0, 0.2399], ["N", 0.1667, 0.1667, 0.2399], ["N", 0.3333, 0.5, 0.2399], ["N", 0.5, 0.8333, 0.2399], ["N", 0.5, 0.3333, 0.2399], ["N", 0.6667, 0.6667, 0.2399], ["N", 0.8333, 1.0, 0.2399], ["N", 0.6667, 0.1667, 0.2399], ["N", 0.8333, 0.5, 0.2399], ["N", 0.0, 0.8333, 0.2399], ["N", 1.0, 0.3333, 0.2399], ["H", 0.3333, 1.0, 0.2621], ["H", 0.1667, 0.1667, 0.2621], ["H", 0.3333, 0.5, 0.2621], ["H", 0.5, 0.8333, 0.2621], ["H", 0.6667, 0.6667, 0.2621], ["H", 0.6667, 0.1667, 0.2621], ["H", 0.8333, 0.5, 0.2621], ["H", 0.0, 0.8333, 0.2621], ["H", 1.0, 0.3333, 0.2621], ["O", 0.5799, 0.1605, 0.9161], ["O", 0.0702, 0.1838, 0.9162], ["O", 0.7775, 0.9746, 0.7605], ["Y", 0.1455, 0.3368, 0.7485], ["Si", 0.8011, 0.3119, 0.7698], ["Y", 0.3132, 0.3098, 0.9332], ["O", 0.0346, 0.6542, 0.6919], ["O", 0.7079, 0.3169, 0.7434], ["Y", 0.6557, 0.4966, 0.6769], ["O", 0.4018, 0.8066, 0.6934], ["O", 0.2182, 0.2235, 0.7878], ["O", 0.1591, 0.6596, 0.9161], ["Si", 0.7122, 0.7103, 0.8093], ["Si", 0.4164, 0.1238, 0.8553], ["O", 0.9105, 0.4619, 0.8377], ["O", 0.1671, 0.5193, 0.7219], ["O", 0.9744, 0.4703, 0.6449], ["Y", 0.9425, 0.5256, 0.7269], ["O", 0.7034, 0.2055, 0.7962], ["O", 0.9495, 0.7643, 0.9018], ["O", 0.9291, 0.2837, 0.7632], ["O", 0.3449, 0.4842, 0.9048], ["O", 0.8183, 0.6624, 0.6503], ["O", 0.6026, 0.7629, 0.8158], ["Y", 0.093, 0.6491, 0.7997], ["O", 0.0165, 0.8778, 0.7598], ["O", 0.6451, 0.6986, 0.8986], ["Si", 0.0116, 0.1692, 0.9487], ["Si", 0.0146, 0.4005, 0.8415], ["Si", 0.1563, 0.8823, 0.7472], ["O", 0.8898, 0.8944, 0.7046], ["O", 0.3444, 0.1582, 0.6531], ["O", 0.2001, 0.9393, 0.7143], ["Y", 0.9385, 0.7917, 0.8558], ["O", 0.3131, 0.6574, 0.9625], ["O", 0.8689, 0.1719, 0.9587], ["Y", 0.957, 0.1351, 0.8716], ["Y", 0.7003, 0.3964, 0.8224], ["Si", 0.8462, 0.3345, 0.6613], ["O", 0.8754, 0.4778, 0.7811], ["O", 0.6892, 0.3661, 0.9552], ["O", 0.9881, 0.0181, 0.9609], ["Y", 0.3808, 0.5992, 0.8108], ["Y", 0.5859, 0.4254, 0.7483], ["Si", 0.4801, 0.8201, 0.6622], ["O", 0.0275, 0.01, 0.8507], ["O", 0.3283, 0.7563, 0.7926], ["O", 0.1198, 0.2251, 0.7091], ["O", 0.8394, 0.6855, 0.9587], ["O", 0.792, 0.9885, 0.9031], ["O", 0.4842, 0.4713, 0.651], ["O", 0.3475, 0.6826, 0.6465], ["Y", 0.8393, 0.8414, 0.9279], ["Y", 0.2955, 0.3018, 0.6771], ["O", 0.5829, 0.7706, 0.7331], ["O", 0.5093, 0.3608, 0.9121], ["Y", 0.4445, 0.9897, 0.7936], ["O", 0.6232, 0.8239, 0.6526], ["O", 0.8639, 0.8516, 0.8088], ["O", 0.5245, 0.9533, 0.7533], ["O", 0.1308, 0.7223, 0.7517], ["Y", 0.6632, 0.0304, 0.9335], ["Y", 0.3547, 0.9964, 0.9277], ["O", 0.0405, 0.3761, 0.8755], ["Y", 0.9931, 0.8195, 0.6763], ["Y", 0.2382, 0.5736, 0.8819], ["Y", 0.3484, 0.9904, 0.6785], ["Si", 0.6309, 0.3245, 0.9208], ["O", 0.764, 0.4267, 0.901], ["O", 0.8361, 0.1898, 0.6495], ["O", 0.4917, 0.9883, 0.9621], ["O", 0.9863, 0.2596, 0.8254], ["Y", 0.1022, 0.991, 0.8034], ["Y", 0.9106, 0.5838, 0.9275], ["O", 0.6783, 0.6161, 0.7801], ["O", 0.7128, 0.0324, 0.7081], ["O", 0.1731, 0.3731, 0.6518], ["O", 0.6669, 0.8405, 0.9588], ["Y", 0.7978, 0.788, 0.7431], ["O", 0.5019, 0.3139, 0.7916], ["O", 0.5409, 0.2907, 0.8552], ["O", 0.2684, 0.981, 0.7723], ["O", 0.4689, 0.0221, 0.8416], ["O", 0.3328, 0.5203, 0.7663], ["O", 0.1661, 0.536, 0.8314], ["O", 0.4284, 0.6467, 0.8588], ["O", 0.7169, 0.6117, 0.8372], ["Y", 0.6016, 0.8565, 0.8694], ["O", 0.8948, 0.3579, 0.6944], ["O", 0.1838, 0.8533, 0.6503], ["O", 0.1876, 0.8141, 0.9606], ["O", 0.4929, 0.9665, 0.6487], ["O", 0.3866, 0.4081, 0.8297], ["Si", 0.1809, 0.6677, 0.9508], ["O", 0.4738, 0.376, 0.7084], ["Y", 0.1567, 0.5614, 0.6755], ["Y", 0.8174, 0.0794, 0.8027], ["Si", 0.3566, 0.278, 0.8084], ["O", 0.0036, 0.0105, 0.6522], ["O", 0.088, 0.8018, 0.8251], ["Y", 0.4899, 0.6682, 0.9337], ["O", 0.7024, 0.3395, 0.6522], ["O", 0.328, 0.0682, 0.885], ["O", 0.7645, 0.5837, 0.7211], ["O", 0.3156, 0.1326, 0.8277], ["O", 0.1451, 0.3021, 0.9642], ["O", 0.0325, 0.5369, 0.9625], ["O", 0.4812, 0.8493, 0.9093], ["Si", 0.6507, 0.9423, 0.7369], ["Y", 0.3558, 0.7059, 0.7422], ["O", 0.3229, 0.1397, 0.9578], ["Y", 0.5179, 0.4967, 0.8729], ["Y", 0.9115, 0.0864, 0.6871], ["O", 0.7596, 0.0303, 0.8463], ["O", 0.4566, 0.4906, 0.9611]]}, "definitions": "The barrier for holes is the channel's valence edge less the insulator's, and that for electrons is the insulator's conduction edge less the channel's. By our own rule, the glass's valence edge passes over one filled level for every 20 anions, which in oxides usually puts it 0.2 to 0.7 eV under the highest, and with nitrogen can put it further. Its conduction edge passes over up to as many empty levels that are spread over fewer than ten atoms.", "run_times": ["r²SCAN and HSE06 on the channel's crystal (4 atoms): 11 s on 16 vCPUs (Intel Xeon).", "melt, quench and vibrations of the glass with PET-MAD, 6 runs (106 atoms): 1,943 to 2,225 s each on 4 vCPUs (AMD EPYC).", "r²SCAN relaxation of the glass in the DFT code, 6 runs (106 atoms): 108 to 1,017 s each on 16 vCPUs (AMD EPYC, Intel Xeon).", "levels of the glass in the DFT code, once with HSE06 and twice with dielectric-dependent PBE0, 6 runs (106 atoms): 289 to 596 s each on 16 vCPUs (AMD EPYC, Intel Xeon).", "melt and quench of the insulator on the channel with PET-MAD, 10 runs (283 atoms): 672 to 2,338 s each on 16 vCPUs (AMD EPYC, Intel Xeon).", "r²SCAN relaxation of the stack in the DFT code, 10 runs (373 atoms): 312 to 608 s each on 16 vCPUs (AMD EPYC, Intel Xeon)."]}